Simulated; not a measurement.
{"formula": "Cs3IrF7", "space_group": "P4/mbm", "property": "Mössbauer parameters", "of": {"nucleus": "193Ir"}, "method": {"name": "r²SCAN", "program": "dft", "known_error": "These runs use the DFT code's usual PAW data, as the ground state did."}, "notes": ["The hyperfine field rests on the calculated magnetic order, leaves out its orbital and dipolar parts, which can be as large, and isn't given as a value. It has hardly been tested at this nucleus, and may be several times off.", "Spin–orbit coupling is left out, which can move the gradients at and beside Ir. In our tests it moved some heavy elements' by next to nothing, and Bi's in Bi₂Se₃ by over half.", "The gradients are those of the magnetic state, whose order, uneven filling of the orbitals or slight distortion can give a site a gradient or an asymmetry that the structure's symmetry forbids.", "The gradient at Ir depends on how its open d shell is filled, which spin–orbit coupling, left out here, can change. In our tests on four salts of Fe with nearly degenerate d orbitals, the splittings were mostly 1.6 to 3 times too large.", "The remaining notes are on the crystal's structure and ground state.", "The magnetic orders were compared without spin–orbit coupling, which is strong on Ir, and can change which is lowest.", "r²SCAN can choose the wrong magnetic order, or give one to a crystal that really has none."], "caution": "The crystal's structure or ground state is in some doubt; see the notes after the results.", "structure": {"cell": {"a": 8.437, "c": 6.347}, "sites": [["Cs", "2a", 0, 0, 0], ["Cs", "4h", 0.1875, 0.6875, 0.5], ["Ir", "2d", 0, 0.5, 0], ["F", "2b", 0, 0, 0.5], ["F", "4g", 0.1615, 0.6615, 0], ["F", "8k", 0.3849, 0.8849, 0.2193]], "relaxed_in": "r²SCAN", "starting_structure": "a calculated one from the Alexandria database"}, "values": {"sites": {"Ir": {"isomer_shift_mm_per_s": -1.61, "quadrupole_splitting_mm_per_s": -6.98, "Vzz_1e21_V_per_m2": -45.2, "asymmetry": 0.06, "Vzz_axis": "along c", "contact_hyperfine_field_T": null}}}, "ground_state": {"method": "r²SCAN", "program": "dft", "energy_above_hull_meV_per_atom": 1, "magnetic_order": "ferromagnetic", "kind_of_order_is_decided_in_this_method": false}, "notes_on_the_results": {"notes": ["The parameters are for atoms at rest. Velocities are for the γ ray of 73 keV. The splitting has the sign of eQVzz, for the ground level's tabulated quadrupole moment Q of +751 mb (Stone, IAEA, INDC(NDS)-0833, 2021).", "At Ir the calculation gives a contact hyperfine field of −44.0 T, counted as positive along the crystal's net spin moment.", "By Löwdin's projections in the DFT code, Ir's d orbitals hold 6.74 electrons, and dxy + dx²−y² − (dxz + dyz)/2 − dz² is −0.58, with z along the axis of Vzz. These counts move charge from anions to cations, so they compare only between sites with like neighbours, and to about 0.03 electron. A positive imbalance makes Vzz more positive, but uneven p orbitals, which aren't counted, often outweigh it.", "The isomer shift is against Ir metal, from the density at the nucleus by a straight line that is fitted to the measured shifts of 7 sites. So few sites make the known error itself unsure, and five of them are complex ions, which we calculated in salts of our own choice.", "The remaining notes are on the crystal's structure and ground state.", "The magnetic order is undecided, since the lowest states are too close to rank with confidence.", "Without a U, the gap in r²SCAN of a compound with moments on an open d shell can be several times too narrow.", "We don't give the band gap with spin–orbit coupling, which is in doubt."]}, "run_times": {"this_property": ["r²SCAN single point with electric field gradients (22 atoms, 96 k-points, spin-polarised): 64 s on 4 vCPUs (Intel Xeon).", "r²SCAN single point (22 atoms, 96 k-points, spin-polarised): 25 s on 16 vCPUs (AMD EPYC).", "Together these used 11 vCPU-minutes."]}}